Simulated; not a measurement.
{"formula": "BiInO4", "space_group": "P2/c", "property": "electric field gradients and quadrupole couplings", "method": {"name": "r²SCAN", "program": "dft", "known_error": "In our tests on 74 crystals, 83 quadrupole couplings of various elements lay typically 10% from the measured ones, and within 25% four times in five, though small ones can be far off."}, "notes": ["The gradients are for atoms at rest. Vzz is the tensor's principal value of largest size. A coupling is the size of eQVzz/h, for the isotope's tabulated quadrupole moment Q (Stone, IAEA, INDC(NDS)-0833, 2021, and for Bi arXiv:2503.19488). A site's number counts its element's sites in the structure's order. The gradients are calculated with harder PAW data than usual, which can change the gradients at elements other than Bi by about a tenth.", "Spin–orbit coupling is left out, which can move the gradients at and beside Bi and In. In our tests it moved some heavy elements' by next to nothing, and Bi's in Bi₂Se₃ by over half.", "The remaining notes are on the crystal's structure and ground state.", "The ground state's two gaps alone don't show whether spin–orbit coupling has inverted the bands.", "The gap of an oxide of Zn, Cd, In or tetravalent Sn in r²SCAN is often half the real one."], "values": {"sites": {"Bi": {"Vzz_1e21_V_per_m2": -13.7, "asymmetry": 0.59, "Vzz_axis": "at 40° to its shortest bond (to O)", "isotope": "209Bi", "quadrupole_coupling_size_MHz": 140, "highest_NQR_line_MHz": 22.6}, "In": {"Vzz_1e21_V_per_m2": 4.37, "asymmetry": 0.58, "isotope": "115In", "quadrupole_coupling_size_MHz": 81.6, "highest_NQR_line_MHz": 13.2}, "O1": {"Vzz_1e21_V_per_m2": -11.6, "asymmetry": 0.36, "isotope": "17O", "quadrupole_coupling_size_MHz": 7.16, "highest_NQR_line_MHz": 2.1}, "O2": {"Vzz_1e21_V_per_m2": 12.9, "asymmetry": 0.7, "isotope": "17O", "quadrupole_coupling_size_MHz": 8.0, "highest_NQR_line_MHz": 2.22}}}, "structure": {"cell": {"a": 4.947, "b": 5.876, "c": 5.395, "beta": 91.66}, "sites": [["Bi", "2e", 0, 0.1746, 0.25], ["In", "2f", 0.5, 0.6725, 0.25], ["O", "4g", 0.2277, 0.0991, 0.9301], ["O", "4g", 0.2663, 0.3965, 0.4183]], "relaxed_in": "r²SCAN", "starting_structure": "a calculated one from the Open Quantum Materials Database"}, "ground_state": {"method": "r²SCAN", "program": "dft", "energy_above_hull_meV_per_atom": 28, "magnetic_order": "none"}, "notes_on_the_results": {"notes": ["By Löwdin's projections, Bi's p orbital along the axis of Vzz holds 0.56 electrons, and the two across it 0.54 each on average. These counts move charge from anions to cations, so they compare only between sites with like neighbours, and to about 0.03 electron. In our tests an imbalance of under 0.2 electron followed the gradient poorly."]}, "run_times": {"this_property": ["r²SCAN single point with electric field gradients (12 atoms, 240 k-points, 800 eV cutoff): 27 s on 4 vCPUs (AMD EPYC).", "r²SCAN single point (12 atoms, 240 k-points): 16 s on 4 vCPUs (AMD EPYC).", "Together these used 2.9 vCPU-minutes."]}}